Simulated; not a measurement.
{"formula": "ZnMnSnO4", "space_group": "Imma", "property": "electric field gradients and quadrupole couplings", "method": {"name": "r²SCAN+U (U = 1.7 eV on Mn)", "program": "dft", "known_error": "In our tests on 74 crystals, none a known magnet or with a U, 83 quadrupole couplings lay typically 10% from the measured ones, but small ones can be far off, and in four salts with nearly degenerate d orbitals Fe's Mössbauer splittings were mostly 1.6 to 3 times too large."}, "notes": ["The gradients are for atoms at rest. Vzz is the tensor's principal value of largest size. A coupling is the size of eQVzz/h, for the isotope's tabulated quadrupole moment Q (Stone, IAEA, INDC(NDS)-0833, 2021). A site's number counts its element's sites in the structure's order.", "Spin–orbit coupling is left out, which can move the gradients at and beside Sn. In our tests it moved some heavy elements' by next to nothing, and Bi's in Bi₂Se₃ by over half.", "The gradients are those of the magnetic state, whose order, uneven filling of the orbitals or slight distortion can give a site a gradient or an asymmetry that the structure's symmetry forbids. Where it makes a site's atoms differ, the largest is given. An NQR line leaves out the hyperfine field of that order, which would split it.", "The remaining notes are on the crystal's structure and ground state.", "In our tests on oxides of divalent Mn or Ni, the gap in r²SCAN with a U was mostly too narrow, by up to 1.8 eV.", "r²SCAN+U can choose the wrong magnetic order, or give one to a crystal that really has none."], "caution": "The crystal's structure or ground state is in some doubt; see the notes after the results.", "structure": {"cell": {"a": 6.055, "b": 6.308, "c": 8.841}, "sites": [["Zn", "4e", 0, 0.25, 0.6431], ["Mn", "4c", 0.25, 0.25, 0.25], ["Sn", "4a", 0, 0, 0], ["O", "8h", 0, 0.0086, 0.2305], ["O", "8i", 0.2322, 0.25, 0.9992]], "relaxed_in": "r²SCAN+U (U = 1.7 eV on Mn)", "starting_structure": "a calculated one from the Alexandria database"}, "values": {"sites": {"Zn": {"Vzz_1e21_V_per_m2": 2.24, "asymmetry": 0.55, "isotope": "67Zn", "quadrupole_coupling_size_MHz": 6.6, "highest_NQR_line_MHz": 1.88}, "Mn": {"Vzz_1e21_V_per_m2": 3.29, "asymmetry": 0.33, "Vzz_axis": "at 81° to its shortest bond (to O)", "isotope": "55Mn", "quadrupole_coupling_size_MHz": 26.2, "highest_NQR_line_MHz": 7.7}, "Sn": {"Vzz_1e21_V_per_m2": -9.71, "asymmetry": 0.66}, "O1": {"Vzz_1e21_V_per_m2": 6.52, "asymmetry": 0.72, "isotope": "17O", "quadrupole_coupling_size_MHz": 4.03, "highest_NQR_line_MHz": 1.12}, "O2": {"Vzz_1e21_V_per_m2": -5.76, "asymmetry": 0.09, "isotope": "17O", "quadrupole_coupling_size_MHz": 3.57, "highest_NQR_line_MHz": 1.07}}}, "ground_state": {"method": "r²SCAN+U", "program": "dft", "energy_above_hull_meV_per_atom": 26, "magnetic_order": "antiferromagnetic"}, "notes_on_the_results": {"notes": ["By Löwdin's projections, Mn's d orbitals hold 5.25 electrons, and dxy + dx²−y² − (dxz + dyz)/2 − dz² is +0.03, with z along the axis of Vzz. These counts move charge from anions to cations, so they compare only between sites with like neighbours, and to about 0.03 electron. A positive imbalance makes Vzz more positive, but uneven p orbitals, which aren't counted, often outweigh it.", "The remaining notes are on the crystal's structure and ground state.", "The crystal lies 26 meV per atom above another structure of this formula, one from OQMD in space group P4_122.", "The electrons with a U may settle in several states, and this is the lowest that a search found in this cell."]}, "run_times": {"this_property": ["r²SCAN+U single point with electric field gradients (28 atoms, 256 k-points, spin-polarised): 60 s on 16 vCPUs (AMD EPYC).", "r²SCAN+U single point (28 atoms, 256 k-points, spin-polarised): 76 s on 16 vCPUs (AMD EPYC).", "Together these used 36 vCPU-minutes."]}}